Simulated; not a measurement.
{"series": "Ni(tmeda)Cl2* + Al* → Ni(tmeda)Cl* + AlCl* (tmeda is tetramethylethylenediamine, C6H16N2), on the clean faces of conductors", "what_changes": "the face", "about": "These values are gathered from the members' own records, and the series may have further members that aren't given here. A pair of members is compared in the methods that have both. The methods disagree on it if two put it in opposite orders, each by more than any stated margin, and it's otherwise too close to tell if one is within that margin. Signs are counted likewise. A percentage is null where the mean size is within the margin. Agreement between methods doesn't show that they're right.", "quantities": [{"quantity": "the reaction's energy, in eV", "methods_and_checks": ["Plane-wave PAW DFT. rev-vdW-DF2 made the structures and vibrations, from starts that learned potentials proposed, and r²SCAN+rVV10, optB88-vdW and RPBE are single points on those structures. optB88-vdW is close kin to rev-vdW-DF2, so their agreement shows little, and RPBE has no dispersion, so it binds large fragments too weakly. A star marks what is adsorbed. Each fragment is alone in its cell on a clean face, where a film that grows is crowded and rough. Energies are electronic, with no zero-point energy unless they say so. Against 9 binding energies of H, O and small molecules on Ru, Rh and Ir, derived from measurements, the mean absolute error was 0.33 eV (29% of the mean size) in rev-vdW-DF2, 0.49 (43%) in r²SCAN+rVV10, 0.33 (29%) in optB88-vdW and 0.29 (25%) in RPBE. In rev-vdW-DF2, all of them were too strong. RPBE's error is mostly that of NH₃ and two alkanes, which it binds too weakly or not at all. In rev-vdW-DF2, 7 differences between them of over 0.2 eV (0.61 on average) were 25% off, and 100% had the right sign. So rev-vdW-DF2 missed our pass mark (0.2 eV and 25%, with differences under 50% off and 85% right in sign). Trends between faces are barely tested. No measured case had a halogen, a precursor or a large ligand, or was on Mo or a compound. In all 26 whole reactions that were checked against tabulated enthalpies (of metal halides, carbonyls and RuO₄), all four methods put the way from the gaseous precursor to the film too far uphill, by a mean 1.6 to 1.9 eV a molecule (47% to 57% of the mean size). Their spread doesn't show this error, and how it's shared among the steps is unknown."], "members": [{"member": "Ni(111)", "note": "Ni(tmeda)Cl2* is taken as it lands from the gas, with no full bond from its Ni to the slab. A form with one may be much lower, and may be the one in which it lands on another face.", "rev-vdW-DF2": -1.66, "r²SCAN+rVV10": -1.54, "optB88-vdW": -1.66, "RPBE": -1.97}, {"member": "NiAl(100)", "rev-vdW-DF2": -0.01, "r²SCAN+rVV10": 0.09, "optB88-vdW": -0.02, "RPBE": -0.39}, {"member": "NiAl(110)", "note": "Ni(tmeda)Cl2* is taken as it lands from the gas, with no full bond from its Ni to the slab. A form with one may be much lower, and may be the one in which it lands on another face.", "rev-vdW-DF2": -2.05, "r²SCAN+rVV10": -1.9, "optB88-vdW": -1.98, "RPBE": -1.99}, {"member": "Ni₂Al₃(10-11)", "rev-vdW-DF2": -0.28, "r²SCAN+rVV10": -0.29, "optB88-vdW": -0.27, "RPBE": -0.71}], "agreement": {"margin": 0.05, "all methods but RPBE": {"on_each_member's_sign": {"agree": 3, "disagree": 0, "too_close_to_tell": 1}, "on_each_pair's_order": {"agree": 6, "disagree": 0}}, "all methods": {"on_each_member's_sign": {"agree": 3, "disagree": 1}, "on_each_pair's_order": {"agree": 5, "disagree": 0, "too_close_to_tell": 1}}, "r²SCAN+rVV10 against rev-vdW-DF2": {"on_each_member's_sign": {"agree": 3, "disagree": 0, "too_close_to_tell": 1}, "on_each_pair's_order": {"agree": 6, "disagree": 0}, "mean_difference": 0.09, "mean_absolute_difference_as_percent_of_the_mean_size": 9.5, "mean_absolute_difference_in_changes_between_members_as_percent_of_their_mean_size": 6.7}, "optB88-vdW against rev-vdW-DF2": {"on_each_member's_sign": {"agree": 3, "disagree": 0, "too_close_to_tell": 1}, "on_each_pair's_order": {"agree": 6, "disagree": 0}, "mean_difference": 0.0175, "mean_absolute_difference_as_percent_of_the_mean_size": 2.2, "mean_absolute_difference_in_changes_between_members_as_percent_of_their_mean_size": 3.3}, "RPBE against rev-vdW-DF2": {"on_each_member's_sign": {"agree": 3, "disagree": 0, "too_close_to_tell": 1}, "on_each_pair's_order": {"agree": 5, "disagree": 0, "too_close_to_tell": 1}, "mean_difference": -0.265, "mean_absolute_difference_as_percent_of_the_mean_size": 29.5, "mean_absolute_difference_in_changes_between_members_as_percent_of_their_mean_size": 20.5}}}, {"quantity": "the barrier, as the rise from the reactants to the highest of them, the top and the products, in eV", "methods_and_checks": ["Plane-wave PAW DFT. rev-vdW-DF2 made the structures and vibrations, from starts that learned potentials proposed, and r²SCAN+rVV10, optB88-vdW and RPBE are single points on those structures. optB88-vdW is close kin to rev-vdW-DF2, so their agreement shows little, and RPBE has no dispersion, so it binds large fragments too weakly. A star marks what is adsorbed. Each fragment is alone in its cell on a clean face, where a film that grows is crowded and rough. Energies are electronic, with no zero-point energy unless they say so. Against 15 barriers of small molecules on Ru, Rh, Ir and NiAl, derived from measurements (three are those of functionals that match molecular beams, one of them RPBE), the mean absolute error was 0.41 eV (46% of the mean size) in rev-vdW-DF2, 0.50 (55%) in r²SCAN+rVV10, 0.35 (39%) in optB88-vdW and 0.16 (18%) in RPBE. On average rev-vdW-DF2 put the 7 from the gas 0.56 eV (77%) too low, the 5 splittings on the surface 0.29 eV (31%) too low and the 3 recombinations 0.28 eV (22%) too high. In rev-vdW-DF2, 29 differences between them of over 0.2 eV (0.87 on average) were 58% off, and 86% had the right sign. So rev-vdW-DF2 missed our pass mark (0.2 eV and 25%, with differences under 50% off and 85% right in sign). RPBE met it. Trends between faces are barely tested. No measured case had a halogen, a precursor or a large ligand, or was on Mo or a silicide. In all 26 whole reactions that were checked against tabulated enthalpies (of metal halides, carbonyls and RuO₄), all four methods put the way from the gaseous precursor to the film too far uphill, by a mean 1.6 to 1.9 eV a molecule (47% to 57% of the mean size). Their spread doesn't show this error, and how it's shared among the steps is unknown."], "members": [{"member": "Ni(111)", "note": "In DFT a rough band between a minimum of the reactants and one of the products showed no saddle above both, so the top is the highest minimum on it. Further bonds part past its top. Ni(tmeda)Cl2* is taken as it lands from the gas, with no full bond from its Ni to the slab. A form with one may be much lower, and may be the one in which it lands on another face.", "rev-vdW-DF2": 0.05, "r²SCAN+rVV10": 0.08, "optB88-vdW": 0.05, "RPBE": 0.1}, {"member": "NiAl(100)", "rev-vdW-DF2": 0.61, "r²SCAN+rVV10": 0.74, "optB88-vdW": 0.64, "RPBE": 0.75}, {"member": "NiAl(110)", "note": "Ni(tmeda)Cl2* is taken as it lands from the gas, with no full bond from its Ni to the slab. A form with one may be much lower, and may be the one in which it lands on another face.", "rev-vdW-DF2": 0.13, "r²SCAN+rVV10": 0.27, "optB88-vdW": 0.1, "RPBE": 0.02}, {"member": "Ni₂Al₃(10-11)", "rev-vdW-DF2": 0.53, "r²SCAN+rVV10": 0.73, "optB88-vdW": 0.52, "RPBE": 0.53}], "agreement": {"margin": 0.05, "all methods but RPBE": {"on_each_member's_sign": {"agree": 3, "disagree": 0, "too_close_to_tell": 1}, "on_each_pair's_order": {"agree": 4, "disagree": 0, "too_close_to_tell": 2}}, "all methods": {"on_each_member's_sign": {"agree": 2, "disagree": 0, "too_close_to_tell": 2}, "on_each_pair's_order": {"agree": 4, "disagree": 1, "too_close_to_tell": 1}}, "r²SCAN+rVV10 against rev-vdW-DF2": {"on_each_member's_sign": {"agree": 3, "disagree": 0, "too_close_to_tell": 1}, "on_each_pair's_order": {"agree": 5, "disagree": 0, "too_close_to_tell": 1}, "mean_difference": 0.125, "mean_absolute_difference_as_percent_of_the_mean_size": 37.9, "mean_absolute_difference_in_changes_between_members_as_percent_of_their_mean_size": 25.0}, "optB88-vdW against rev-vdW-DF2": {"on_each_member's_sign": {"agree": 3, "disagree": 0, "too_close_to_tell": 1}, "on_each_pair's_order": {"agree": 5, "disagree": 0, "too_close_to_tell": 1}, "mean_difference": -0.0025, "mean_absolute_difference_as_percent_of_the_mean_size": 5.3, "mean_absolute_difference_in_changes_between_members_as_percent_of_their_mean_size": 9.1}, "RPBE against rev-vdW-DF2": {"on_each_member's_sign": {"agree": 2, "disagree": 0, "too_close_to_tell": 2}, "on_each_pair's_order": {"agree": 5, "disagree": 1}, "mean_difference": 0.02, "mean_absolute_difference_as_percent_of_the_mean_size": 22.7, "mean_absolute_difference_in_changes_between_members_as_percent_of_their_mean_size": 38.5}}}]}